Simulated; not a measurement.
{"formula": "Sr3Pd4Bi4", "space_group": "Immm", "property": "surface energy and work function", "of": {"face": "(0 1 0)", "termination": "Sr3Pd4Bi4, with Sr3Pd4Bi4 at 2.39 Å beneath it as cut"}, "method": {"name": "r²SCAN+rVV10 on a slab", "program": "dft", "known_error": "In our r²SCAN tests, work functions were 0.2 eV too low on average and up to 0.7 (37 faces of 16 crystals), and five elements' mean surface energies within 21% of measurement; compounds' are untested."}, "notes": ["The surface stress is rough: in our test on one face of a metal, it went from 0.8 to 1.9 N/m with the mesh and the thickness.", "The cut breaks 12.9 Sr–Bi (3.53 to 3.65 Å), 9.6 Sr–Pd (3.58 to 3.64 Å), 6.4 Pd–Bi (2.65 to 2.77 Å) and 3.2 Pd–Pd (3.32 Å) bonds per nm², for the two new faces together.", "The slab is bare and stoichiometric. A learned potential (PET-OMat) chose its cut and starting positions, from which r²SCAN+rVV10 relaxed it. A reconstruction may have been missed, and no other thickness was tried.", "The values leave out spin–orbit coupling."], "structure": {"cell": {"a": 4.606, "b": 4.783, "c": 27.028}, "sites": [["Sr", "2a", 0, 0, 0], ["Sr", "4j", 0.5, 0, 0.3471], ["Pd", "4i", 0, 0, 0.2514], ["Pd", "4j", 0.5, 0, 0.0981], ["Bi", "4i", 0, 0, 0.4438], ["Bi", "4j", 0.5, 0, 0.1972]], "relaxed_in": "r²SCAN+rVV10", "starting_structure": "a calculated one from the Alexandria database", "slab": {"atoms": 55, "thickness_A": 12.0, "surface_cell": {"a": 4.61, "b": 27.03, "gamma": 90.0}}}, "values": {"surface_energy_J_per_m2": 0.87, "work_function_eV": 3.79, "tensile_surface_stress_averaged_over_directions_N_per_m": 0.7, "outer_atoms_move_out_from_slab_middle_A": {"Pd": -0.35, "Bi": {"least": 0.2, "greatest": 0.42}, "Sr": {"least": -0.43, "greatest": -0.21}}}, "ground_state": {"method": "r²SCAN+rVV10", "program": "dft", "energy_above_hull_meV_per_atom": 41, "magnetic_order": "none"}, "run_times": {"this_property": ["The learned potential PET-OMat, first guess at the structure, which DFT may not use (11 atoms): 9 s on 4 vCPUs (Intel Xeon).", "The learned potential PET-OMat, screening and relaxations of candidate slabs, 3 runs (at most 112 atoms): from 80 s (1 face) to 7.4 min (14 faces) on 16 vCPUs, summing to 11 min.", "r²SCAN+rVV10 relaxation in a fixed cell, 3 runs (16 k-points, cell with vacuum): from 2.6 min (44 atoms, 6 steps) to 3.0 min (55 atoms, 8 steps) on 16 vCPUs (Intel Xeon), summing to 8.4 min.", "r²SCAN+rVV10 single point, 6 runs: from 18 s (11 atoms, 672 k-points) to 2.8 min (55 atoms, 24 k-points, cell with vacuum) on 16 vCPUs, summing to 10 min.", "Together these used 8.0 vCPU-hours.", "These runs were for 3 cuts of its faces together."]}}